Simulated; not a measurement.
{"formula": "PbSiTe3", "space_group": "C2/m", "property": "Bader charges", "method": {"name": "r²SCAN+rVV10, with Bader's analysis of the density", "program": "our DFT code", "known_error": "In our tests on over 100 crystals, our DFT code's and VASP's mean charges of an element differed by 0.01 e in the median, and by about 0.3 e at most, in perchlorates, where our DFT code's match a calculation with all the electrons."}, "notes": ["Sites are numbered by element in the order of the structure's list, and are given only where an element's atoms differ by 0.05 e or more.", "A Bader charge is not an oxidation state: in a salt it's usually smaller, and in an alloy it also counts how the atoms share the space.", "Our own script averages the atoms' charges, and gives any maximum of the density on a bond between two like atoms of a non-metal or metalloid to those atoms.", "The values leave out spin–orbit coupling.", "The remaining notes are on the crystal's structure and ground state.", "Without spin–orbit coupling, the gap in r²SCAN+rVV10 of a compound of Pb, Bi or Po can be far wider than the real one, as it is in PbTe and Bi₂Te₃.", "With spin–orbit coupling a gap in r²SCAN+rVV10 is usually too narrow, so it needn't be nearer the real one than the gap without."], "values": {"mean_charges_e": {"Pb": 0.75, "Si": 0.89, "Te": -0.55}, "charges_of_unlike_sites_e": {"Te1": -0.44, "Te2": -0.6}, "mean_basin_volumes_Å3": {"Pb": 32.6, "Si": 15.9, "Te": 40.9}}, "structure": {"cell": {"a": 12.188, "b": 9.933, "c": 5.663, "beta": 92.2}, "sites": [["Pb", "4i", 0.1992, 0, 0.8896], ["Si", "4g", 0, 0.3277, 0], ["Te", "4i", 0.3942, 0, 0.248], ["Te", "8j", 0.1302, 0.2069, 0.2659]], "relaxed_in": "r²SCAN+rVV10", "starting_structure": "a calculated one from the Alexandria database"}, "ground_state": {"method": "r²SCAN+rVV10", "program": "our DFT code", "energy_above_hull_meV_per_atom": 56, "magnetic_order": "none"}, "run_times": {"this_property": ["Our DFT code, r²SCAN+rVV10 single point with Bader charges (10 atoms, 120 k-points): 11 s on 16 vCPUs (Intel Xeon)."]}}